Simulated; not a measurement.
{"formula": "SnV3O8", "space_group": "P1", "property": "lattice thermal conductivity", "of": {"temperature_K": 600}, "method": {"name": "the phonons' Boltzmann equation with three-phonon, four-phonon and isotope scattering but none by spins, and wave-like tunnelling between branches, on forces from r²SCAN+U", "program": "The DFT code, phono3py 4.13 and FourPhonon 1.3, with our own scripts for the force constants", "known_error": "In our test of r²SCAN near 300 K on 44 crystals that are bonded in three dimensions, it lay typically 13% above single crystals' measured values and 50% above polycrystals', and one in ten was off by a factor of 2. None of those was a metal or a magnet, or held hydrogen."}, "notes": ["The crystal is taken as perfectly ordered, and any mixing of its elements on one kind of site, as in a solid solution, would usually lower the conductivity, and greatly if their masses differ widely.", "The conductivity is a mean over directions, for the perfect lattice as it is at 0 K, whether or not that survives to this temperature.", "The force constants were fitted to the forces in 294 randomly displaced supercells, with Born charges found by perturbation theory with PBEsol+U, on the crystal as relaxed in that, with a U of 2.4 eV on V.", "The forces are those of the ferromagnetic state that was calculated, at 0 K. Heat that the spins carry is left out, and so is their scattering of phonons. That scattering would lower the lattice's part, above all where the spins are disordered. In our test at 300 K, MnF₂, MnO and MnTe, and NiO and Fe₂O₃ with a U, came out at 0.7 to 1.4 times their measured conductivities, but Cr₂O₃ at 3.4 times.", "The strongest bonds set the cubic forces' share, which says little of a loosely held atom.", "The carriers' medians are weighted by the heat that each mode carries, and that of the free path needn't be the product of the other two. These medians follow whichever modes still carry the heat, so more scattering can raise them.", "Branches are counted from the lowest at each wavevector.", "The phonons' mesh has 729 wavevectors, and a listed mode's share of the heat is that of all its equivalent wavevectors together. The modes nearest Γ also stand for the longer waves that the mesh misses, so their shares, and those of the lowest frequencies, depend on the mesh.", "Tunnelling between branches is in the conductivity, and is left out of the shares of the heat and of the medians.", "The grains' walls are taken to scatter every phonon. The values by axis within one grain have the bulk crystal's tunnelling.", "An element's sites are numbered in the order in which the structure lists them.", "The heat capacity and the diffusivity too are the vibrations' alone.", "Wavevectors q are in the reciprocal axes of the conventional cell.", "The values leave out spin–orbit coupling.", "The remaining notes are on the crystal's structure and ground state.", "r²SCAN+U can choose the wrong magnetic order, or give one to a crystal that really has none.", "A U can give moments to a compound with one d electron that really has none, as it does the metal SrVO₃, and VO₂, whose ions really pair.", "With a U, an order of the d orbitals can distort a crystal far more than it really does."], "caution": "The crystal's structure or ground state is in some doubt; see the notes after the results.", "values": {"conductivity_W_per_m_K": 5.0, "conductivity_by_axis_W_per_m_K": {"a": 5.2, "b": 5.4, "c": 4.2}, "principal_conductivities_W_per_m_K": [4.1, 5.3, 5.5], "isotopically_pure_conductivity_W_per_m_K": 5.0, "conductivity_in_100_nm_grains_W_per_m_K": 3.9, "conductivity_by_axis_within_one_100_nm_grain_W_per_m_K": {"a": 4.1, "b": 4.3, "c": 3.4}, "frequency_below_which_heat_is_carried_in_100_nm_grains_cm-1": {"50%": 100, "90%": 313}, "percent_of_heat_by_the_lowest_three_branches_in_100_nm_grains": 76, "lattice_thermal_diffusivity_mm2_per_s": 1.4, "isochoric_heat_capacity_MJ_per_m3_K": 3.67, "heat_carriers": {"median_free_path_nm": 21, "median_speed_km_per_s": 3.9, "median_lifetime_ps": 4.7, "percent_of_heat_capacity_that_carries_half_the_heat": 0.61}, "frequency_below_which_heat_is_carried_cm-1": {"50%": 84, "90%": 259}, "percent_of_heat_by_frequency_cm-1": {"0 to 50": 22, "50 to 100": 39, "100 to 150": 20, "150 to 200": 5, "200 to 250": 4, "250 to 300": 3, "300 to 350": 2, "350 to 400": 2, "over 400": 4}, "percent_of_heat_by_branch": {"1": 30, "2": 27, "3": 25, "4": 2, "5": 2, "6": 1, "7 to 36": 13}, "modes_that_carry_the_most_heat": [{"branch": 3, "at": "q = (1/9, 0, 0)", "equivalent_wavevectors": 2, "frequency_cm-1": 61, "speed_km_per_s": 7.3, "lifetime_ps": 14, "percent_of_heat": 3.3}, {"branch": 3, "at": "q = (0, 0, 1/9)", "equivalent_wavevectors": 2, "frequency_cm-1": 52, "speed_km_per_s": 7.7, "lifetime_ps": 14, "percent_of_heat": 2.8}, {"branch": 3, "at": "q = (0, 1/9, 0)", "equivalent_wavevectors": 2, "frequency_cm-1": 60, "speed_km_per_s": 7.8, "lifetime_ps": 10.0, "percent_of_heat": 2.4}, {"branch": 2, "at": "q = (0, 1/9, 0)", "equivalent_wavevectors": 2, "frequency_cm-1": 37, "speed_km_per_s": 4.9, "lifetime_ps": 25, "percent_of_heat": 2.4}, {"branch": 1, "at": "q = (0, 1/9, 0)", "equivalent_wavevectors": 2, "frequency_cm-1": 31, "speed_km_per_s": 4.2, "lifetime_ps": 27, "percent_of_heat": 1.9}, {"branch": 2, "at": "q = (1/9, 0, 0)", "equivalent_wavevectors": 2, "frequency_cm-1": 41, "speed_km_per_s": 4.8, "lifetime_ps": 16, "percent_of_heat": 1.6}, {"branch": 1, "at": "q = (0, 0, 1/9)", "equivalent_wavevectors": 2, "frequency_cm-1": 27, "speed_km_per_s": 4.1, "lifetime_ps": 27, "percent_of_heat": 1.5}, {"branch": 1, "at": "q = (1/9, 0, −1/9)", "equivalent_wavevectors": 2, "frequency_cm-1": 39, "speed_km_per_s": 3.7, "lifetime_ps": 30, "percent_of_heat": 1.4}], "heat_capacity_weighted_anharmonic_linewidth_percent_of_frequency": 3.0, "cubic_forces_at_classical_thermal_displacements_percent_of_harmonic": 21, "four_phonon_percent_of_heat_carrying_phonons_scattering": 4, "tunnelling_percent_of_conductivity": 14}, "structure": {"cell": {"a": 4.534, "b": 4.988, "c": 5.494, "alpha": 89.26, "beta": 89.34, "gamma": 89.15}, "sites": [["Sn", "1a", 0, 0, 0], ["V", "1a", 0.021, 0.5216, 0.346], ["V", "1a", 0.5043, 0.0197, 0.5032], ["V", "1a", 0.5152, 0.4917, 0.8309], ["O", "1a", 0.2299, 0.6506, 0.0481], ["O", "1a", 0.2344, 0.1705, 0.297], ["O", "1a", 0.2639, 0.6719, 0.5398], ["O", "1a", 0.2798, 0.1882, 0.7733], ["O", "1a", 0.7086, 0.8364, 0.7685], ["O", "1a", 0.7274, 0.3363, 0.5408], ["O", "1a", 0.7616, 0.3553, 0.0416], ["O", "1a", 0.7722, 0.8322, 0.2907]], "relaxed_in": "r²SCAN+U (U = 1 eV on V)", "starting_structure": "a calculated one from the Alexandria database"}, "ground_state": {"method": "r²SCAN+U", "program": "dft", "energy_above_hull_meV_per_atom": 32, "magnetic_order": "ferromagnetic"}, "notes_on_the_results": {"notes": ["The direction of the lowest principal value lies 20° from c.", "The conductivity would be 4% higher without four-phonon scattering, and unchanged in the relaxation-time approximation.", "Our own correction for the longest sound waves, which phono3py's mesh samples poorly, gives 13% of the conductivity.", "Tunnelling isn't calculated again for the mean values without four-phonon scattering, with one isotope of each element and in grains, but is held at 0.70 W/(m K).", "By the fitted force constants, the lowest optical mode at Γ is 162 cm⁻¹, with 41% of its kinetic energy on Sn, 40% on V (15% on V1 and 13% on V2) and 19% on O; and the lowest mode of the waves that double the cell, at q = (0, 0, 1/2), is 100 cm⁻¹, with 56% of its kinetic energy on Sn, 28% on V (15% on V3) and 16% on O.", "A separate calculation of its harmonic spectrum, by frozen waves, found no imaginary mode at its own wavevectors.", "The remaining notes are on the crystal's structure and ground state.", "The crystal's relaxation began in space group P2 with 12 atoms in the primitive cell, and didn't keep that symmetry."]}, "run_times": {"this_property": ["Drawing of randomly displaced supercells: 3 s on 4 vCPUs (AMD EPYC).", "r²SCAN+U single point, 249 runs (spin-polarised): from 36 s (36 atoms, 18 k-points) to 8.4 min (60 atoms, 12 k-points) on 4 vCPUs, summing to 7.6 h.", "r²SCAN+U single point, 15 runs (spin-polarised): from 4 s (48 atoms, 24 k-points) to 6 s (60 atoms, 16 k-points) on one H100 GPU, summing to 72 s.", "r²SCAN+U single point, 36 runs (spin-polarised): from 12 s (36 atoms, 18 k-points) to 80 s (60 atoms, 3×3×3 k-mesh) on 16 vCPUs, summing to 18 min.", "PBEsol+U single point, 4 runs (12 atoms, spin-polarised): from 10 s (48 k-points, light settings) to 55 s (384 k-points) on 4 vCPUs, summing to 92 s.", "PBEsol+U single point (12 atoms, 72 k-points, spin-polarised): 3 s on one H100 GPU.", "PBEsol+U search for the lowest filling of the orbitals, 2 runs (12 atoms, 24 k-points, spin-polarised, light settings): 8 to 53 s each on 4 vCPUs.", "PBEsol+U relaxation, 2 runs (12 atoms, spin-polarised): 64 s (144 k-points, 8 steps) and 2.6 min (300 k-points, 2 steps) on 4 vCPUs (AMD EPYC).", "PBEsol+U single point with band energies, 3 runs (12 atoms, 300 k-points, spin-polarised): from 36 s (bands at 38 k-points) to 89 s (bands at 485 k-points) on 4 vCPUs (AMD EPYC 9R45), summing to 2.7 min.", "PBEsol+U DFPT permittivity and Born charges with their ground state (12 atoms, 180 k-points, 288-point k-mesh for the field's response in a reduced basis, 768-point k-mesh for the sum of the electric susceptibility, spin-polarised): 4.8 min on 16 vCPUs (Intel Xeon).", "phono3py and FourPhonon, phonon Boltzmann transport with three-phonon scattering and randomly sampled four-phonon processes, after a fit of force constants to given forces (12 atoms, 729 three-phonon q-points): 18 min on 16 vCPUs (Intel Xeon).", "Together these used 42 vCPU-hours and 75 s of an H100."]}}